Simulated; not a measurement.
{"film": "CoSi", "face": "CoSi(100)", "precursor": "Co2(CO)8", "co_reactants": ["SiH2Cl2"], "about": "A calculated cycle of thermal atomic layer deposition (ALD), in growth on one face of the film itself, so it says nothing of nucleation on another material. Its values are calculated, and use a measurement only where they say so. The precursor and the process may never have been tried, and volatility wasn't calculated. * marks an adsorbed species, (g) a gas and (s) a solid. Formulas show which atoms are joined, and no multiple bonds.", "caveat": "In rev-vdW-DF2's tests of this slab with Cl, CO and an adatom, a finer k-mesh than the energies' moved an energy of adsorption by up to 0.008 eV (0.5%), a wider cell (where the site was the same) by 0.005 eV (0.3%), and more held layers by 0.01 eV (0.7%), where the percentages are of those energies' mean size. The clean slab has no moment in rev-vdW-DF2, but r²SCAN+rVV10 has a magnetic state that is 20 meV an atom lower, which isn't used.", "series": ["Thermal ALD on CoSi(100) with SiH2Cl2, in which the metal's precursor changes", "Thermal ALD on CoSi(100) from Co2(CO)8, in which the co-reactant changes", "Thermal ALD from Co2(CO)8 and SiH2Cl2, in which the film or its face changes"], "conditions": "Co2(CO)8 at 10 Pa for 2 s, then SiH2Cl2 at 100 Pa for 10 s, each followed by 5 s in vacuum. Single Co(CO)4 units are in equilibrium with larger molecules, which are taken to land as such units with no barrier.", "method": {"slab": "The slab was cut from the crystal at rev-vdW-DF2's lattice (a = 4.419 Å), and is 7.5 Å thick, with its lowest 50% of atoms held and Co and Si outermost. In rev-vdW-DF2 it had the lowest surface energy, by only 1 to 3%, of 29 endings of 6 low-index faces that aren't polar, each in its smallest cell, at chemical potentials midway between those of the film's equilibria with its two neighbouring solids.", "dft": "Plane-wave PAW DFT in our DFT code. Each adsorbed fragment and each step was calculated alone on a slab about 11 to 14 Å wide. Learned potentials proposed poses and paths, and rev-vdW-DF2 gave the structures and the adsorbates' harmonic vibrations. r²SCAN+rVV10, optB88-vdW and RPBE are single points on those. optB88-vdW is close kin to rev-vdW-DF2, so their agreement shows little. RPBE has no dispersion, and can leave a molecule unbound on those structures, which acts as a false barrier to its landing, so its kinetics means little for bulky precursors. r²SCAN+rVV10 would make this slab a magnet, so for states with a moment it ran without spin, and rev-vdW-DF2's change with spin was added. ", "network": "The steps were listed by rule: the loss of each ligand, the scissions of small fragments, chosen transfers of H and of ligands, and the ways to volatile products. A step outside that list may be faster. A metal complex or silane that any of our cycles doses is taken only in the pose in which it lands, even where a step makes it on the face. Some have a form that is lower by 0.2 to about 2 eV, so such a step can be far too slow. No step here joins C* to C2*, which can matter. ", "rates": "Harmonic transition-state theory, on the adsorbates' own modes less a saddle's lowest, with those under 50 cm⁻¹ raised to that, and ideal gases with their full entropy. There's no tunnelling, and equivalent paths count once. Diffusion and a molecule's landing in its adsorbed state are assumed to have no barrier. An atom joins or leaves a solid, with no barrier, as a bare adatom. On a flat face a lone one usually lies well above the solid, so the last ligand may leave more easily at a real step or island. A metal atom can also do so with one of the face's O, as at a kink, and in a further run with one halogen. Either can give etching, which may or may not be real. Where DFT's layers of a compound film's own elements, or of Al or Zn, gather into islands, atoms also pass straight between those and the solids, which can speed etching as well as growth, though a step's values are a lone adatom's. Other atoms first have to leave theirs.", "simulation": "Our own mean-field rate equations, with 15 sites a nm² and nothing fitted to measurements, ran from the clean face for up to 100 cycles. Residues can go on building up for thousands, so even a growth that isn't marked as still changing may later fall, or stop. By-products never return, one with a metal, Si or B but no C or H leaves no faster than its vapour pressure in that functional allows (where it isn't also a reactant, and the calculated solids and 100 Pa of O2 can make it up; RPBE's is often many powers of ten above the others', and can give false etching), and the face keeps its structure. In a cycle, residues stay on top and block the face, and a solid that their chemical potentials favour is only noted. The precursor was also run by itself, on the steps that all its cycles on this face share, and once more with its metal's carbides, nitrides, oxides and phosphides free to grow and one atomic layer of the film within reach. Any carbon of its own can also become graphite, with no barrier, in a third such run, and in no other. In those three its own O, and its N except on a nitride, are crowded as its other fragments are. No other solid has a surface of its own, so the model can miss the growth of an oxide that ends a real window. The cycles ended sooner only where they repeated exactly, or were very slow to integrate. Any others are marked as still changing if their deposit varied by over 5% plus 0.005 atoms a nm² in the last 30, unless they swing. A swing's mean can depend on the time steps. The metal and each calculated compound of the film's two elements can grow, with no barrier to nucleation or to mixing, though a bare metal atom reaches a compound only through its pure solid, and one atomic layer of the earlier film can react in each cycle, or in the whole of a reactant's run by itself. Many windows rest on that depth. Si or B that nothing takes up stays adsorbed, so its dose limits itself by assumption. Bare foreign adatoms that are under 1e-20 a site name no solid, unless the face also holds islands of them, or bare carbon chains.", "crowding": "A fragment's binding weakens as in DFT's layers of it, or of one with the same two or more atoms other than H, and steeply beyond the densest, which a small cell can make too sharp for a large ligand. Any other, and NH3, is raised by the layer's spreading pressure times its van der Waals footprint, and if it's volatile by at most its binding. Any attraction in DFT's layers is left out, unless single atoms gather into islands. A gas with a calculated vapour pressure counts as volatile above 1e-4 Pa, a sharp switch that can itself start or stop the growth. Only this cycle's own layers lend their curves, so another cycle on this face may crowd the same fragment differently. A molecule that may lie on top of the layer takes almost no room, so one that evaporates slowly can pile up past a layer. A metal complex's saddle is raised as its reactants are, and any other by the mean of its two sides. There are no hydrogen bonds between unlike species, so NH3 and H2O are hindered too much. In 5678 of our rev-vdW-DF2 calculations of a fragment or a saddle in a layer of another, made after this rule was chosen, the mean rise was 0.52 eV, and 0.80 eV by this rule, whose mean error was 0.50 eV (77% of the rises' mean size). 40% of those layers were of O, CO, Cl or F, and 75% on pure metals. A full layer can jam, since a step's products need their whole size in it, which can give a false lack of growth. Growth can be very sensitive to those sizes: making one residue 7% smaller cut one cycle's a hundredfold, and giving fragments that differ only in H their own sizes, in place of one, moved some onsets by over 200 K, in several functionals alike. The model also assumes that H crowds only H, that bare metal atoms crowd only each other, that a co-reactant's own O, N, halogen, Si, B, Al or Zn species crowd only each other (but for O beside a halide or oxide precursor), and that all the rest crowd each other. In DFT's layers those groups do crowd each other. The assumption stands in for a real layer's defects and for reactions on top of it, so the groups' amounts can add up to more than a real face holds. One further run has a single group."}, "checks_against_measurements": ["This model missed our pass mark against published processes (70% of each outcome right, and temperatures within 50 K, better than guessing their median and 75% in order). So did an earlier version, whose cases guided its changes. It ran at its own doses, on flat faces, and is fitted to no case, but wasn't built blind to any. Growth counted, self-limited or not, at any temperature that the paper tried, unless one foreign solid stayed favoured. The figures are rev-vdW-DF2's. Its new cases are too few for a pass. Of 6 processes that grew the metal, it grew it in 3, but all of those are just old cases with one more dose. In 6 that grew an oxide or a nitride, it grew no metal, but nothing else either. For 7 precursors, its temperatures of decomposition were a mean 219 K from the published ones (42% of the absolute temperature; +162 K with its sign), or 120 K (23%; +40 K) if their carbon can become graphite, against 85 K for guessing their median. Many of the published ones are only upper bounds, and one is disputed. On the old cases, which are no test of the changes, it grew the metal in 19 of the 24 that did (RPBE in 4, and rev-vdW-DF2 in 2 if every adsorbate crowds every other), and wrongly in 3 of the 11 that didn't. It was off by 78 K (16%; +58 K) in 18 lowest reported temperatures of growth, against 47 K for guessing, and by 267 K (50%; +255 K) in 8 of decomposition, or 126 K (24%; +37 K) with graphite, against 86 K. Temperatures outside 50 to 650 °C count as those ends, and without graphite 9 of the 15 precursors didn't decompose below 650 °C. Most of the processes that grew the metal burn the ligands of Ru, Rh or Ir, and none confirms the model's growth from a chloride, or of a silicide or an aluminide.", "Against the tabulated enthalpies of 26 whole reactions of 12 precursors (halides, carbonyls and RuO₄), for each molecule of precursor, the mean absolute error was 1.57 eV (47% of the mean size) in rev-vdW-DF2, 1.59 (47%) in r²SCAN+rVV10, 1.94 (57%) in optB88-vdW and 1.76 (52%) in RPBE. Every one was too far uphill in every method, so the methods' spread doesn't show this error. VASP repeated three of them in all but RPBE, and was a further 0.05 to 0.36 eV uphill (2% to 13% of the error). In rev-vdW-DF2, 93 differences between them of over 0.3 eV (5.1 on average) were 15% off, and 95% had the right sign. So rev-vdW-DF2 missed our pass mark (0.5 eV and 15%). For 3 that burn two precursors' ligands, the mean absolute error was 5.53 eV (8.9% of the mean size) in rev-vdW-DF2, 4.46 (7.1%) in r²SCAN+rVV10, 5.67 (9.1%) in optB88-vdW and 4.88 (7.8%) in RPBE. So rev-vdW-DF2 missed our pass mark (the same).", "Against 15 barriers of small molecules on Ru, Rh, Ir and NiAl, derived from measurements (three are those of functionals that match molecular beams, one of them RPBE), the mean absolute error was 0.41 eV (46% of the mean size) in rev-vdW-DF2, 0.50 (55%) in r²SCAN+rVV10, 0.35 (39%) in optB88-vdW and 0.16 (18%) in RPBE. On average rev-vdW-DF2 put the 7 from the gas 0.56 eV (77%) too low, the 5 splittings on the surface 0.29 eV (31%) too low and the 3 recombinations 0.28 eV (22%) too high. In rev-vdW-DF2, 29 differences between them of over 0.2 eV (0.87 on average) were 58% off, and 86% had the right sign. So rev-vdW-DF2 missed our pass mark (0.2 eV and 25%, with differences under 50% off and 85% right in sign). RPBE met it. Trends between faces are barely tested. No measured case had a halogen, a precursor or a large ligand, or was on Mo or a silicide.", "Against 9 binding energies of H, O and small molecules on Ru, Rh and Ir, derived from measurements, the mean absolute error was 0.33 eV (29% of the mean size) in rev-vdW-DF2, 0.49 (43%) in r²SCAN+rVV10, 0.33 (29%) in optB88-vdW and 0.29 (25%) in RPBE. In rev-vdW-DF2, all of them were too strong. RPBE's error is mostly that of NH₃ and two alkanes, which it binds too weakly or not at all. In rev-vdW-DF2, 7 differences between them of over 0.2 eV (0.61 on average) were 25% off, and 100% had the right sign. So rev-vdW-DF2 missed our pass mark (0.2 eV and 25%, with differences under 50% off and 85% right in sign). Trends between faces are barely tested. No measured case had a halogen, a precursor or a large ligand, or was on Mo or a compound."], "this_network": {"fragments": 57, "steps": {"with a saddle": 77, "with no saddle on their lowest proposed path": 5, "with an estimated top": 1, "dropped, since a fragment of theirs falls apart by itself": 1}, "layers": 16}, "how_steps_are_given": "Each functional's list is the reaction energy and the barrier (electronic, in eV), and log10 of the rate constant per second at 200, 300 and 400 °C. All are for the bare face, and count from reactants that lie apart, so crowding changes them. A rate is the constant times each reactant's coverage, and a landing's is for one site at its dose's pressure. The bonds and the prefactor are rev-vdW-DF2's, and the prefactor goes with the electronic barrier at 300 °C. The lists of fastest steps rank only scissions, chosen transfers and desorption, and not additions or most other reverse steps, which may be faster.", "cycle": {"simulation": "rev-vdW-DF2's at 100 °C", "outcome": "self-limited growth, off the film's composition, with solid SiO2 favoured", "its last cycle's balance for each Co atom, to two figures, without traces but with side reactions, which an endless supply of gas can make huge": "0.44 Co2(CO)8(g) + 0.12 Co(CO)4(g) + 73 SiH2Cl2(g) → CoSi2(s) + 4 SiHCl3(g) + 67 SiCl2(g) + 4 CO(g) + 71 H2(g)", "route": "One closed route along that cycle's net flows, for one unit of CoSi2. Others run beside it, so its net reaction needn't be the balance.", "net": {"reaction": "1/2 Co2(CO)8(g) + 6 SiH2Cl2(g) → CoSi2(s) + 4 SiHCl3(g) + 4 CO(g) + 4 H2(g)", "electronic energy, and free energy at 200, 300 and 400 °C with each gas at 1 bar, in eV": {"rev-vdW-DF2": [1.29, -2.17, -2.81, -3.45], "r²SCAN+rVV10": [1.4, -2.06, -2.7, -3.34], "optB88-vdW": [1.55, -1.91, -2.55, -3.19], "RPBE": [1.38, -2.08, -2.71, -3.36]}, "agreement": "The functionals agree on the sign at 300 °C, where they differ by up to 0.26 eV, or 10% of its mean size.", "by_other_methods": {"about": "Enthalpy at 298 K, partly from measurement. The gases and the solid's free atoms are in each method, in Gaussians, with rev-vdW-DF2's vibrations. The atoms condense by their elements' measured enthalpies of sublimation (CRC Handbook, 2000), and a compound forms from its elements in rev-vdW-DF2. It has no spin–orbit coupling, whose lowering of a heavy atom would put deposition further downhill. No rate or simulation uses it. Against the tabulated enthalpies of 12 reductions of gaseous halides and oxides by H₂, the mean absolute error was 0.46 eV (20% of the mean size) in ωB97M-V, 0.55 (23%) in ωB97M(2) and 0.35 (15%) in CCSD(T). So ωB97M-V missed our pass mark (0.5 eV and 15%). On the 26 reactions by which the slabs' methods were checked, the mean absolute error was 0.72 eV (21% of the mean size) in ωB97M-V, 0.85 (25%) in ωB97M(2) and 0.32 (9.4%) in CCSD(T). On the 3 that burn ligands, the mean absolute error was 1.68 eV (2.7% of the mean size) in ωB97M-V, 1.68 (2.7%) in ωB97M(2) and 0.32 (2.1%) in CCSD(T) (on the 1 that gave a value). No scored case had Rh or Ir. The double hybrid ωB97M(2) can break down on Ni and Co complexes: it gives 4.0 eV for Ni(CO)4 → Ni + 4 CO, over twice CCSD(T)'s 1.9. No scored case had Co.", "enthalpy_at_25_°C_eV": {"ωB97M-V": -1.54, "ωB97M(2)": 2.28}}}, "doses": [{"dose": "Co2(CO)8", "sum": "1/2 Co2(CO)8(g) → Co(CO)2* + 2 CO(g)", "steps": [{"step": "Co2(CO)8(g) → 2 Co(CO)2* + 4 CO*", "times": "1/2", "note": "No minimum was found for Co(CO)4*, whose pieces stand for it.", "rev-vdW-DF2": [-8.36, 0.0, 3.6, 2.5, 0.4], "r²SCAN+rVV10": [-9.05, 0.0, 2.9, 0.5, -1.3], "optB88-vdW": [-8.26, 0.0, 3.5, 2.0, -0.1], "RPBE": [-6.57, 0.0, -2.9, -4.4, -5.5]}, {"step": "CO* → CO(g)", "times": "2", "rev-vdW-DF2": [2.08, 2.08, -5.6, -1.9, 0.6], "r²SCAN+rVV10": [2.26, 2.26, -7.5, -3.5, -0.7], "optB88-vdW": [2.04, 2.04, -5.2, -1.6, 0.9], "RPBE": [1.72, 1.72, -1.7, 1.3, 3.4], "log10_prefactor": 16.4}]}, {"dose": "SiH2Cl2", "sum": "Co(CO)2* + 6 SiH2Cl2(g) → CoSi2(s) + 4 SiHCl3(g) + 2 CO(g) + 4 H2(g)", "steps": [{"step": "SiH2Cl2(g) → SiH2Cl2*", "times": "6", "rev-vdW-DF2": [-1.66, 0.0, 4.9, 4.9, 4.8], "r²SCAN+rVV10": [-1.88, 0.0, 4.9, 4.9, 4.8], "optB88-vdW": [-1.6, 0.0, 4.9, 4.9, 4.8], "RPBE": [-0.72, 0.0, 4.9, 4.9, 4.8]}, {"step": "Co(CO)2* → Co(CO)* + CO*", "note": "Its lowest proposed path had no saddle. Any further barrier is the height of a pose on that path over the lowest one.", "rev-vdW-DF2": [0.09, 9.2, 10.0, 10.6], "r²SCAN+rVV10": [0.05, 9.4, 10.2, 10.8], "optB88-vdW": [0.11, 9.5, 10.3, 10.8], "RPBE": [0.04, 0.32, 9.9, 10.6, 11.1], "log10_prefactor": 13.4}, {"step": "SiH2Cl2* → SiHCl2* + H*", "times": "6", "rev-vdW-DF2": [-0.08, 0.3, 10.6, 11.1, 11.4], "r²SCAN+rVV10": [-0.15, 0.34, 10.2, 10.8, 11.2], "optB88-vdW": [0.06, 0.33, 10.3, 10.8, 11.2], "RPBE": [0.02, 0.32, 10.4, 10.9, 11.3], "bonds_at_the_saddle": "Si–H 2.65 Å", "log10_prefactor": 13.7}, {"step": "SiHCl2* → SiCl2* + H*", "times": "6", "rev-vdW-DF2": [0.27, 0.27, 10.7, 11.2, 11.6], "r²SCAN+rVV10": [0.32, 0.32, 10.1, 10.7, 11.2], "optB88-vdW": [0.25, 0.25, 10.8, 11.3, 11.7], "RPBE": [0.26, 0.26, 10.8, 11.3, 11.7], "bonds_at_the_saddle": "Si–H 2.22 Å", "log10_prefactor": 13.6}, {"step": "SiCl2* → SiCl* + Cl*", "times": "2", "rev-vdW-DF2": [-0.06, 0.23, 10.1, 10.5, 10.8], "r²SCAN+rVV10": [0.01, 0.23, 10.1, 10.5, 10.8], "optB88-vdW": [-0.06, 0.22, 10.2, 10.6, 10.9], "RPBE": [-0.01, 0.19, 10.5, 10.8, 11.1], "bonds_at_the_saddle": "Cl–Si 3.58 Å", "log10_prefactor": 12.5}, {"step": "Co(CO)* → Co* + CO*", "note": "Its lowest proposed path had no saddle. Any further barrier is the height of a pose on that path over the lowest one.", "rev-vdW-DF2": [0.09, 7.7, 8.4, 9.0], "r²SCAN+rVV10": [0.12, 0.37, 8.2, 8.9, 9.3], "optB88-vdW": [0.06, 0.39, 7.9, 8.6, 9.1], "RPBE": [-0.01, 7.2, 8.1, 8.7], "log10_prefactor": 12.1}, {"step": "SiCl* → Cl* + Si*", "times": "2", "rev-vdW-DF2": [0.03, 0.09, 11.6, 11.8, 11.9], "r²SCAN+rVV10": [-0.03, 0.1, 11.5, 11.7, 11.8], "optB88-vdW": [0.04, 0.09, 11.7, 11.8, 11.9], "RPBE": [-0.03, 0.09, 11.7, 11.8, 11.9], "bonds_at_the_saddle": "Si–Cl 3.07 Å", "log10_prefactor": 12.6}, {"step": "SiCl2* + Cl* → SiCl3*", "times": "4", "rev-vdW-DF2": [-0.05, 0.07, 12.1, 12.2, 12.3], "r²SCAN+rVV10": [0.08, 0.17, 11.0, 11.3, 11.5], "optB88-vdW": [-0.19, 0.0, 13.0, 13.1, 13.1], "RPBE": [-0.22, 0.0, 13.0, 13.1, 13.1], "bonds_at_the_saddle": "Cl–Si 2.69 Å", "log10_prefactor": 12.8}, {"step": "SiCl3* + H* → SiHCl3*", "times": "4", "note": "In DFT further bonds parted beyond its top.", "rev-vdW-DF2": [7.7, 8.7, 9.3], "r²SCAN+rVV10": [0.49, 0.49, 7.4, 8.4, 9.2], "optB88-vdW": [0.45, 0.6, 6.5, 7.6, 8.4], "RPBE": [0.65, 0.68, 5.5, 6.8, 7.7], "bonds_at_the_saddle": "Si–H 2.49 Å", "log10_prefactor": 12.8}, {"step": "SiHCl3* → SiHCl3(g)", "times": "4", "rev-vdW-DF2": [4.6, 6.6, 8.0], "r²SCAN+rVV10": [1.27, 1.27, 3.8, 6.0, 7.5], "optB88-vdW": [1.19, 1.19, 4.6, 6.6, 8.0], "RPBE": [-0.01, 0.0, 13.0, 13.1, 13.1], "log10_prefactor": 17.1}, {"step": "CO* → CO(g)", "times": "2", "values": "as above"}, {"step": "2 H* → H2*", "times": "4", "rev-vdW-DF2": [-0.21, 0.22, 11.6, 12.0, 12.3], "r²SCAN+rVV10": [-0.26, 0.16, 12.2, 12.5, 12.7], "optB88-vdW": [-0.2, 0.26, 11.1, 11.6, 11.9], "RPBE": [-0.21, 0.26, 11.1, 11.6, 11.9], "bonds_at_the_saddle": "H–H 1.97 Å", "log10_prefactor": 13.9}, {"step": "H2* → H2(g)", "times": "4", "rev-vdW-DF2": [0.66, 0.66, 8.5, 9.6, 10.3], "r²SCAN+rVV10": [0.83, 0.83, 6.6, 8.0, 9.0], "optB88-vdW": [0.59, 0.59, 9.2, 10.2, 10.8], "RPBE": [0.44, 0.44, 10.8, 11.5, 11.9], "log10_prefactor": 15.3}, {"step": "Co* → Co(s)", "note": "r²SCAN+rVV10's energy is left out, since the adatom's borrowed change with spin wouldn't cancel against the solid's own. That functional's simulation still uses it.", "reaction_energy_eV": {"rev-vdW-DF2": -1.12, "optB88-vdW": -1.08, "RPBE": -0.96}}, {"step": "1/2 Co(s) + Si* → 1/2 CoSi2(s)", "times": "2", "reaction_energy_eV": {"rev-vdW-DF2": -0.59, "r²SCAN+rVV10": -0.55, "optB88-vdW": -0.58, "RPBE": -0.57}}]}]}, "competing_reactions": {"fastest_steps_of_each_reactant_and_ligand": {"SiH2Cl2*": [{"step": "SiH2Cl2* → SiHCl2* + H*", "values": "as above"}, {"step": "SiH2Cl2* → SiH2Cl* + Cl*", "rev-vdW-DF2": [-0.2, 0.42, 8.5, 9.3, 9.9], "r²SCAN+rVV10": [-0.28, 8.1, 9.0, 9.6], "optB88-vdW": [-0.08, 8.7, 9.4, 10.0], "RPBE": [-0.05, 9.0, 9.7, 10.2], "bonds_at_the_saddle": "Si–Cl 2.92 Å", "log10_prefactor": 13.0}, {"step": "SiH2Cl2* → SiH2Cl2(g)", "rev-vdW-DF2": [1.66, 1.66, -0.3, 2.7, 4.7], "r²SCAN+rVV10": [1.88, 1.88, -2.5, 0.8, 3.2], "optB88-vdW": [1.6, 1.6, 0.4, 3.2, 5.2], "RPBE": [0.72, 0.72, 9.8, 11.0, 11.8], "log10_prefactor": 17.3}], "CO*": [{"step": "CO* → CO(g)", "values": "as above"}, {"step": "CO* → C* + O*", "rev-vdW-DF2": [1.45, 2.74, -16.5, -11.6, -8.1], "r²SCAN+rVV10": [1.52, 2.84, -17.6, -12.5, -8.9], "optB88-vdW": [1.36, 2.79, -17.1, -12.0, -8.5], "RPBE": [2.04, 3.03, -19.7, -14.2, -10.3], "bonds_at_the_saddle": "C–O 1.86 Å", "log10_prefactor": 12.5}]}, "the_precursor_alone": {"about": "One dose and purge of the precursor on the clean face at 400 °C, in rev-vdW-DF2's simulation.", "gases_given_off_less_taken_up_per_nm2": {"CO(g)": 620000, "Co(CO)4(g)": -160000, "Co2(CO)8(g)": -81}, "left_on_each_nm2": {"Co*": 0.12}, "one_of_its_routes": "Co(CO)4(g) → Co(s) + 4 CO(g)", "steps": [{"step": "Co(CO)4(g) → Co(CO)2* + 2 CO*", "note": "No minimum was found for Co(CO)4*, whose pieces stand for it.", "rev-vdW-DF2": [-5.04, 0.0, 2.8, 3.7, 3.7], "r²SCAN+rVV10": [-5.26, 0.0, 3.7, 3.7, 3.7], "optB88-vdW": [-4.95, 0.0, 3.1, 3.7, 3.7], "RPBE": [-3.74, 0.0, 3.8, 3.7, 3.7]}, {"step": "Co(CO)2* → Co(CO)* + CO*", "values": "as above"}, {"step": "Co(CO)* → Co* + CO*", "values": "as above"}, {"step": "CO* → CO(g)", "times": "4", "values": "as above"}, {"step": "Co* → Co(s)", "values": "as above"}]}, "by_thermodynamics": {"about": "Each reactant's most favourable overall reaction by itself or with the film, whatever its rate, among the calculated solids and this network's gases, by rev-vdW-DF2's free energy at 300 °C.", "Co2(CO)8": {"reaction": "5 CoSi(s) + Co(CO)4(g) → 3 Co2Si(s) + 2 SiO2(s) + 4 C(s)", "electronic energy, and free energy at 200, 300 and 400 °C with each gas at 1 bar, in eV": {"rev-vdW-DF2": [-10.47, -8.65, -8.3, -7.95], "r²SCAN+rVV10": [-11.63, -9.82, -9.47, -9.12], "optB88-vdW": [-11.16, -9.34, -8.99, -8.64], "RPBE": [-7.82, -6.01, -5.66, -5.31]}, "agreement": "The functionals agree on the sign at 300 °C, where they differ by up to 3.81 eV, or 47% of its mean size."}, "SiH2Cl2": {"reaction": "1/2 CoSi(s) + SiH2Cl2(g) → 1/2 CoSi2(s) + 1/2 SiCl4(g) + H2(g)", "electronic energy, and free energy at 200, 300 and 400 °C with each gas at 1 bar, in eV": {"rev-vdW-DF2": [-0.19, -0.37, -0.4, -0.44], "r²SCAN+rVV10": [-0.21, -0.4, -0.43], "optB88-vdW": [-0.14, -0.33, -0.39], "RPBE": [-0.03, -0.21, -0.24, -0.27]}}}, "decomposition_in_the_gas": {"method": "Single points in Gaussian bases in our DFT code, on PBE0-D3(BJ) structures, for the single steps that a search with the learned potential OrbMol-v2 found likeliest. Saddles have transition-state theory's rates, and bonds that break without one a ceiling, from rejoining at every collision. The rates are for 10 Pa of the vapour in 100 Pa of N2, and are forward ones alone, so less is lost where the products rejoin. Surfaces, chains and routes of several steps aren't counted, and can be far faster. Against 5 measured rates of silanes' and aluminium alkyls' eliminations at high pressure, the rates were off by a mean factor of 18.1 in ωB97M-V, 19.8 in PBE0-D3(BJ) and 86.0 in r²SCAN-D4. As free-energy barriers, in ωB97M-V, 8 differences between them of over 0.2 eV (0.68 on average) were 29% off, and 100% had the right sign. So ωB97M-V missed our pass mark (tenfold, with differences under 50% off and 85% right in sign). No transition metal's rate was checked, nor the slowing at low pressure. These rates aren't in the simulation.", "Co2(CO)8": {"fastest_at_400_°C": "Co(CO)4 → Co(CO)3 + CO", "doubts": ["Some of these results are doubtful; see the notes after them."], "log10 of a ceiling on the calculated channels' forward rate per second at 200, 300 and 400 °C": {"ωB97M-V": [3.9, 5.0, 5.7], "PBE0-D3(BJ)": [2.6, 4.2, 5.1], "r²SCAN-D4": [4.0, 2.8, 4.0], "ωB97M(2)": [-4.2, -0.1, 2.8], "CCSD(T)": [4.8, 3.4, 4.5]}, "note": "The rate also counts the bridged molecule's own channels, which fade as it splits, so it can fall with temperature.", "notes_on_the_results": {"doubts": ["ωB97M-V's energy of Co(CO)4 → Co(CO)3 + CO is 36 kJ/mol below CCSD(T)'s 147 (both electronic), so the main value is unsure.", "Either side may be wrong."]}}, "SiH2Cl2": {"fastest_at_400_°C": "SiH2Cl2 → SiHCl + HCl", "log10 of the calculated channels' forward rate per second at 200, 300 and 400 °C": {"ωB97M-V": [-18.9, -13.3, -9.4], "PBE0-D3(BJ)": [-17.4, -12.1, -8.4], "r²SCAN-D4": [-18.2, -12.7, -8.9], "ωB97M(2)": [-19.7, -14.0, -10.0], "CCSD(T)": [-19.3, -13.6, -9.7]}}}}, "simulated_growth": {"about": "Simulated every 25 °C. Growth is the metal's atoms a nm² in the last cycle, and counts from 0.15. It's unlimited, as in chemical vapour deposition, if it's over 30 or if a dose of the precursor by itself still deposits over a quarter as much after 200 to 1,900 s of it, on the shared steps, which lack any traps or routes that this cycle's add. That deposit may then still be changing, by tenfold or more. What one reactant deposits otherwise is named at about that share, and etching is a net loss of the metal. Such rates assume an endless supply of gas. Self-limited growth needn't be saturated, since the cycle may clear the residues that stop a reactant by itself. A window is where growth is self-limited, the metal's share of the deposit is within 9 at.% of the film's, the precursor doesn't go on depositing with its residues, and no foreign solid is named. One is named only if it's favoured at the end of every dose (in unlimited growth, of the precursor's), among the elements and the incomplete set of compounds, nearly all binary, that were calculated. The face also has to hold over one atom a nm² of each of its foreign elements, even if only in whole ligands, so a solid may be favoured within a window too. Of several, the one that gains most for each of its atoms is named, though another may be more stable. All four functionals put every checked deposition from a halide, a carbonyl or RuO4 too far uphill, by about half of its enthalpy's mean size, so a lack of growth, or etching, may be false even where they agree.", "doubt": "At 600 °C in RPBE the deposit's ratio of Si to Co is over an eighth off 1, so some or all of it is another silicide or the metal, though it counts as CoSi. Any metal from the precursor by itself grows at this compound face's rates, though it would soon cover the face, so such growth may be false. The precursor's carbon has no sink in the model's main runs, so any that stays shuts the face, and limits the growth by assumption. A lack of deposition by the precursor alone, or a window's upper end, is therefore no sign that it's stable. In the other limit, if its carbon can also become graphite with no barrier, which may be too easy, the precursor alone first goes on depositing at 125 °C in rev-vdW-DF2. Only bare C atoms and chains become graphite, so any other fragments can jam the face, and delay that by over 100 K. ", "rev-vdW-DF2": {"outcomes": {"50 to 75 °C": "no growth of CoSi", "100 °C": "self-limited growth, off the film's composition, with solid SiO2 favoured", "125 to 150 °C": "unlimited growth, off the film's composition, with solid SiO2 favoured", "175 to 650 °C": "unlimited growth, off the film's composition, with solid C favoured"}, "°C": [100, 150, 200, 250, 300, 350, 400], "Co in a cycle": [0.87, 7.5, 150, 4300, 160000, 160000], "Si in a cycle": [1.7, 8.1, 15, 310, 8600, 8700, 2500], "Co from the precursor alone, with no sink for its carbon": [0, 7.5, 150, 4300, 160000, 160000], "Co from the precursor alone, if its residues can form solids, and its carbon graphite, with no barrier": [0, 7.5, 150, 4300, 160000, 160000], "C left in broken ligands by its first dose": [0, 0, 0, 0, 0, 0, 0], "at_75_°C_where_the_cycles_give_no_growth": {"left_on_each_nm2": {"SiCl*": 6.7, "Si*": 3.9}, "most_limiting_step": "Co(CO)2* → Co(CO)* + CO*, in the dose and purge of SiH2Cl2. Its barrier on the bare face is 0.38 eV. Made ten times faster both ways, it raises the growth a few cycles later from 0.0001 to 0.06, the most of 12 tried that pile up no residue. Over the last 20 of 200 more cycles the mean growth is 0.06 with that haste, and 0.0001 without."}}, "r²SCAN+rVV10": {"outcomes": {"50 to 100 °C": "no growth of CoSi", "150 to 200 °C": "unlimited growth, off the film's composition, with solid SiO2 favoured", "225 to 650 °C": "unlimited growth, off the film's composition, with solid C favoured"}, "°C": [100, 150, 200, 250, 300, 350, 400], "Co in a cycle": [0, 160000, 160000], "Si in a cycle": [0, 8.0, 320000, 310000], "Co from the precursor alone, with no sink for its carbon": [0, 160000, 160000], "Co from the precursor alone, if its residues can form solids, and its carbon graphite, with no barrier": [0, 160000, 160000], "C left in broken ligands by its first dose": [0, 0, 0, 0, 0, 0, 0], "at_100_°C_where_the_cycles_give_no_growth": {"most_limiting_step": "Co(CO)2* → Co(CO)* + CO*, in the dose and purge of SiH2Cl2. Its barrier on the bare face is 0.36 eV. Made ten times faster both ways, it raises the growth a few cycles later from 0.00057 to 0.61, the most of 14 tried that pile up no residue. Over the last 20 of 200 more cycles the mean growth is 0.61 with that haste, and 0.00057 without."}}, "optB88-vdW": {"outcomes": {"50 to 75 °C": "no growth of CoSi", "100 °C": "self-limited growth, off the film's composition, with solid SiO2 favoured", "125 to 175 °C": "unlimited growth, off the film's composition, with solid SiO2 favoured", "200 to 600 °C": "unlimited growth, off the film's composition, with solid C favoured", "625 °C": "unlimited growth, with solid C favoured", "650 °C": "unlimited growth, off the film's composition, with solid C favoured"}, "°C": [100, 150, 200, 250, 300, 350, 400], "Co in a cycle": [1.3, 7.1, 150, 4800, 160000, 160000], "Si in a cycle": [2.6, 8.1, 14, 310, 9600, 200, 420], "Co from the precursor alone, with no sink for its carbon": [0, 7.1, 150, 4800, 160000, 160000], "Co from the precursor alone, if its residues can form solids, and its carbon graphite, with no barrier": [0, 7.1, 150, 4800, 160000, 160000], "C left in broken ligands by its first dose": [0, 0, 0, 0, 0, 0, 0], "at_75_°C_where_the_cycles_give_no_growth": {"left_on_each_nm2": {"Si*": 9.6}, "most_limiting_step": "Co(CO)2* → Co(CO)* + CO*, in the dose and purge of SiH2Cl2. Its barrier on the bare face is 0.35 eV. Made ten times faster both ways, it raises the growth a few cycles later from 8.3e-05 to 0.068, the most of 13 tried that pile up no residue. Over the last 20 of 200 more cycles the mean growth is 0.068 with that haste, and 8.3e-05 without."}}, "RPBE": {"outcomes": {"50 to 200 °C": "unlimited growth, off the film's composition", "225 to 525 °C": "unlimited growth, off the film's composition, with solid C favoured", "550 to 575 °C": "unlimited growth, off the film's composition", "600 to 650 °C": "unlimited growth"}, "°C": [100, 150, 200, 250, 300, 350, 400], "Co in a cycle": [42, 1800, 30000, 180000, 170000, 160000, 150000], "Si in a cycle": [83, 0.25, 2.7, 28, 180, 890, 3500], "Co from the precursor alone, with no sink for its carbon": [42, 1800, 30000, 180000, 170000, 160000, 160000], "Co from the precursor alone, if its residues can form solids, and its carbon graphite, with no barrier": [42, 1800, 30000, 180000, 170000, 160000, 160000], "C left in broken ligands by its first dose": [0, 0, 0, 0, 0, 0, 0]}, "rev-vdW-DF2, if every adsorbate crowds every other": {"50 to 75 °C": "no growth of CoSi", "100 °C": "self-limited growth, off the film's composition, with solid SiO2 favoured", "125 to 250 °C": "unlimited growth, off the film's composition", "275 °C": "unlimited growth, off the film's composition, with solid SiO2 favoured", "300 °C": "unlimited growth, off the film's composition", "325 to 375 °C": "unlimited growth, off the film's composition, with solid C favoured", "400 to 550 °C": "unlimited growth, off the film's composition", "575 to 650 °C": "unlimited growth, off the film's composition, with solid C favoured"}, "rev-vdW-DF2, if a metal atom can join or leave the film with one halogen, as at a kink": {"50 to 75 °C": "no growth of CoSi", "100 °C": "self-limited growth, off the film's composition, with solid SiO2 favoured", "125 to 150 °C": "unlimited growth, off the film's composition, with solid SiO2 favoured", "175 to 650 °C": "unlimited growth, off the film's composition, with solid C favoured"}}, "one_simulated_cycle": {"about": "Cycle 100 of rev-vdW-DF2's simulation at 100 °C, on each nm². Only the largest amounts are given.", "doses": [{"dose": "Co2(CO)8", "gases_given_off_less_taken_up": {"CO(g)": 2.9, "Co(CO)4(g)": -0.11}, "left_after_its_purge": {"SiCl*": 6.9, "Co(CO)2*": 4.0, "Si*": 2.0, "SiCl3*": 0.21}, "change_in_solids": {}}, {"dose": "SiH2Cl2", "gases_given_off_less_taken_up": {"SiH2Cl2(g)": -63, "H2(g)": 61, "SiCl2(g)": 58, "SiHCl3(g)": 3.5, "CO(g)": 0.64}, "left_after_its_purge": {"SiCl*": 6.9, "Co(CO)2*": 3.1, "Si*": 2.0, "CO*": 1.1, "SiCl3*": 0.21}, "change_in_solids": {"CoSi2(s)": 0.87}}], "atoms_still_piling_up_in_each_cycle": {"Co": 0.0067}}, "simulated_window_up_to_400_°C": {"rev-vdW-DF2": "none", "r²SCAN+rVV10": "none", "optB88-vdW": "none", "RPBE": "none", "agreement": "No functional has one.", "rev-vdW-DF2, if every adsorbate crowds every other": "none", "rev-vdW-DF2, if a metal atom can join or leave the film with one halogen, as at a kink": "none", "self-limited growth, without the window's other conditions": {"rev-vdW-DF2": "100 °C", "r²SCAN+rVV10": "125 °C", "optB88-vdW": "100 °C", "RPBE": "none"}}}